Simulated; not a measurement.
{"formula": "MnZrF6·5H2O", "space_group": "C2", "property": "relaxed structure and formation energy", "method": {"name": "r²SCAN+U+rVV10 (U = 1.7 eV on Mn)", "program": "dft", "known_error": "On molecular and organic crystals with hydrogen in our tests, none with a Hubbard U, it put 14 formation energies 0.1 eV per atom below their measured enthalpies, and made volumes 5% too small, on average. Its competing phases and elements may have used any of our builds. Put on one zero, their energies agreed within 0.13 meV per atom in nine of ten, but about one magnetic run in fifty ended in another state."}, "notes": ["A learned potential took the relaxation's first steps, and DFT finished it. No distortion of lower symmetry was looked for, except any that an order of spins or orbitals brings, so the crystal may be unstable against one.", "The hull is built from a list of measured and predicted phases of these elements, in the same method. Most of those were relaxed by a learned potential and then loosely by DFT, which in a few left the potential's cell as it was.", "The energies of the metals with a U, and of O₂, F₂ and Cl₂, each have a shift that is fitted to measured formation enthalpies.", "In our tests on fluorides of Cr and Co, the method favoured the metal's higher valence by about 0.2 eV per metal atom, which bears on the energy above the hull.", "The formation energy leaves out zero-point energy, which matters with so much hydrogen.", "A label such as Zr1 counts that element's sites, in the structure's order.", "Our list of phases has no other structure of this formula, so none was compared.", "In our tests on five chlorides and bromides, the gap in r²SCAN with a U was up to 1.5 eV too narrow. We have tested no fluoride, whose gap may be several eV too narrow.", "r²SCAN+U+rVV10 can choose the wrong magnetic order, or give one to a crystal that really has none."], "values": {"formation_energy_eV_per_atom": -1.993, "energy_above_hull_meV_per_atom": 0, "band_gap_eV": 4.5, "gap_is_direct": false, "least_direct_gap_eV": 4.51, "density_g_per_cm3": 2.74, "volume_Å3_per_atom": 9.22, "magnetic_order": "antiferromagnetic", "kind_of_order_is_decided_in_this_method": true, "net_moment_μB_per_formula_unit": 0.0, "dimensions_of_bonding": 1, "is_polar": true, "nearest_neighbours_Å": {"O–H": 0.97, "H–F": 1.58, "Zr–F": 2.02, "Mn–O": 2.11}, "neighbours": {"Mn": "4 O at 2.11 to 2.25 Å and 2 F at 2.11 Å [MnO₄F₂ octahedron, angles 82 to 103°]", "Zr1 and Zr2": "8 F at 2.02 to 2.21 Å [distorted ZrF₈ triangular dodecahedron]", "O1": "2 H at 0.98 Å (106° apart)", "O2, O3, O4 and O5": "2 H at 0.97 to 0.99 Å (105 to 110° apart) and 1 Mn at 2.11 to 2.25 Å", "H1, H2, H3 and H8": "1 O at 0.98 to 0.99 Å, facing 1 F at 1.58 to 1.66 Å (O–H···F 170 to 178°)", "H4 and H7": "1 O at 0.99 Å, facing 1 O at 1.68 to 1.74 Å (O–H···O 162 to 168°)", "H5, H9 and H10": "1 O at 0.98 Å, facing 1 O at 1.76 to 1.84 Å (O–H···O 157 to 168°)", "H6": "1 O at 0.97 Å, facing 1 F at 1.94 Å (O–H···F 149°)", "F1 and F4": "1 H at 1.64 to 1.66 Å (bonded to another atom) and 2 Zr at 2.21 Å (Zr–F–Zr 115 to 116°)", "F2 and F3": "1 H at 1.58 to 1.61 Å (bonded to another atom) and 1 Zr at 2.02 to 2.03 Å", "F5 and F6": "1 Zr at 2.04 Å and 1 Mn at 2.11 Å (Zr–F–Mn 152°)"}, "shortest_distances_of_other_pairs_Å": {"Zr–Zr": 3.73}, "lowest_mixture_of_other_formulas": [{"formula": "Mn2ZrF8·6H2O", "space_group": "C2/c", "share_of_atoms": 0.63, "formation_energy_eV_per_atom": -2.005, "structure_is_from": "the Materials Project"}, {"formula": "ZrF4·3H2O", "space_group": "P-1", "share_of_atoms": 0.304, "formation_energy_eV_per_atom": -2.163, "structure_is_from": "the Materials Project"}, {"formula": "H2O", "space_group": "R-3", "share_of_atoms": 0.065, "formation_energy_eV_per_atom": -1.085, "structure_is_from": "the Materials Project"}], "energy_above_that_mixture_meV_per_atom": 0}, "structure": {"cell": {"a": 15.563, "b": 7.482, "c": 8.67, "beta": 122.87}, "sites": [["Mn", "4c", 0.2284, 0.0005, 0.771], ["Zr", "2a", 0, 0.2499, 0], ["Zr", "2a", 0, 0.7515, 0], ["O", "4c", 0.1226, 0.488, 0.503], ["O", "4c", 0.1286, 0.7693, 0.7163], ["O", "4c", 0.128, 0.2261, 0.7118], ["O", "4c", 0.2061, 0.9988, 0.5087], ["O", "4c", 0.2449, 0.5004, 0.9465], ["H", "4c", 0.0659, 0.2133, 0.7157], ["H", "4c", 0.0675, 0.7906, 0.7211], ["H", "4c", 0.076, 0.4896, 0.3689], ["H", "4c", 0.1145, 0.3109, 0.6128], ["H", "4c", 0.1143, 0.6031, 0.5467], ["H", "4c", 0.1407, 0.9762, 0.3959], ["H", "4c", 0.1694, 0.6789, 0.812], ["H", "4c", 0.1943, 0.0018, 0.0613], ["H", "4c", 0.2064, 0.3931, 0.8783], ["H", "4c", 0.239, 0.4908, 0.515], ["F", "4c", 0.0097, 0.5014, 0.1435], ["F", "4c", 0.0203, 0.1839, 0.2437], ["F", "4c", 0.0248, 0.8187, 0.2484], ["F", "4c", 0.0897, 1.0003, 0.0683], ["F", "4c", 0.1501, 0.6866, 0.1136], ["F", "4c", 0.1503, 0.315, 0.1129]], "relaxed_in": "r²SCAN+U+rVV10 (U = 1.7 eV on Mn)", "before_relaxation": {"source": "a calculated one from the Materials Project", "space_group": "C2", "cell": {"a": 15.801, "b": 7.64, "c": 8.875, "beta": 122.42}, "sites": [["Mn", "4c", 0.2295, 0, 0.7748], ["Zr", "2a", 0, 0.2493, 0], ["Zr", "2a", 0, 0.7499, 0], ["O", "4c", 0.1254, 0.4911, 0.5014], ["O", "4c", 0.1296, 0.7683, 0.7177], ["O", "4c", 0.1308, 0.2304, 0.7148], ["O", "4c", 0.2043, 0.9947, 0.5126], ["O", "4c", 0.2448, 0.5004, 0.9458], ["H", "4c", 0.0692, 0.2166, 0.7202], ["H", "4c", 0.069, 0.7882, 0.7241], ["H", "4c", 0.0792, 0.4933, 0.3698], ["H", "4c", 0.1165, 0.3109, 0.6147], ["H", "4c", 0.1161, 0.6037, 0.5459], ["H", "4c", 0.1408, 0.963, 0.4041], ["H", "4c", 0.1699, 0.6771, 0.8096], ["H", "4c", 0.1941, 0.0015, 0.0608], ["H", "4c", 0.2065, 0.3945, 0.8775], ["H", "4c", 0.2411, 0.4933, 0.5117], ["F", "4c", 0.0099, 0.5007, 0.143], ["F", "4c", 0.0146, 0.1843, 0.2369], ["F", "4c", 0.0221, 0.8172, 0.2443], ["F", "4c", 0.0897, 0.9989, 0.0674], ["F", "4c", 0.1493, 0.6843, 0.116], ["F", "4c", 0.1496, 0.3152, 0.116]]}}, "notes_on_the_results": {"notes": ["The lowest orders that were compared lie within 1 meV per magnetic atom of each other, so in this method the crystal would order only below about 10 K, if at all, unless other pairs of spins couple more strongly.", "Through its 4 O and 2 F, Mn shares corners with 2 Zr. Through its 8 F, each Zr shares edges with 2 Zr, and corners with 2 Mn.", "The strongest bonds, judged by their lengths, form chains and separate H₂O groups, and the shortest contact between those is H–F at 1.58 Å. That joins two of one kind of part, and not parts of different kinds. Between atoms other than H it is O–F at 2.56 Å.", "The formation energy is relative to Mn's fitted energy, ω-Zr (not its usual form), O₂'s fitted energy, H₂ molecules and F₂'s fitted energy.", "The relaxed crystal is itself among the listed phases, one from the Materials Project, and the Materials Project or the COD lists a sample in its space group.", "Occupations of the d shells' natural orbitals, out of 1 for each spin, with U = 1.7 eV on Mn: Mn, majority 1.00 × 3, 0.99 × 2 and minority 0.08, 0.07, 0.02 × 2, 0.01.", "The band gap is indirect, from the zone-boundary point k = (0.5, 0.5, −0.5) to Γ. The least direct gap lies at Γ. Here k is in the reciprocal axes of the conventional cell."]}, "run_times": {"relaxation_and_ground_state": ["The learned potential PET-OMat, first guess at the structure, which DFT may not use (46 atoms): 16 s on 4 vCPUs (AMD EPYC).", "r²SCAN+U+rVV10 single point, 17 runs (spin-polarised): from 13 s (46 atoms, 36 k-points, light settings) to 43 s (92 atoms, 18 k-points, light settings) on 16 vCPUs (AMD EPYC), summing to 7.6 min.", "r²SCAN+U+rVV10 relaxation, 3 runs (46 atoms, spin-polarised): from 52 s (3×3×3 k-mesh, 8 steps) to 1.9 min (120 k-points, 2 steps) on 16 vCPUs (AMD EPYC), summing to 3.7 min.", "r²SCAN+U+rVV10 single point with band energies, 2 runs (46 atoms, 120 k-points, spin-polarised): 2.0 min (bands at 72 k-points) and 2.3 min (bands at 133 k-points) on 16 vCPUs (AMD EPYC).", "Together these used 4.2 vCPU-hours."]}}